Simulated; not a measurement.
{"film": "amorphous In–Ga–Zn oxide (In:Ga:Zn = 1:3:6)", "defect": "one Cl in place of an O", "series": "Cl atoms in place of O in amorphous In–Ga–Zn oxide (In:Ga:Zn = 1:3:6), from site to site", "method": "Plane-wave PAW DFT in our DFT code, at the one k-point (¼, ¼, ¼) and at the film's own fixed lattice. r²SCAN found the structures, with the middle of a smooth cutoff at 330 eV in the searches and then at 540 eV. HSE06, DD-PBE0 and HISS are single points at those structures, at 510 eV. DD-PBE0 has 1/ε∞ = 0.288 of exact exchange, by the film's calculated ε∞, and HISS is a double range-separated hybrid. An even number of electrons was relaxed without spin, and then tested for a lower magnetic state in r²SCAN, but not in the hybrids. \"HSE06, relaxed\" is no single point, but has each structure converged again in HSE06. At each charge DFT relaxed starting structures about the site. Where a first round of those gave a form of the wanted sort, with an even number of electrons, a learned potential proposed more. The lowest form of that sort was taken, which needn't be the lowest in the cell. Where hops were searched, it then settled, step by step, into any lower minimum that it reaches with its charge kept, either over less than 0.2 eV or, if that minimum is no hop away, by a way no higher than its lowest hop. The film wasn't annealed about it. At +1 it's the ion Cl⁻ at the chosen O's site, or within 2.5 Å of it. At −1, r²SCAN searched for a form that traps two further electrons on metals, of which one lies within 4.2 Å of that site or of the ion. Where there is none, or the level (+1/−1) lies over the conduction edge, it's a shallow donor as far as this search shows, and any such trap is at most metastable. Its starts had the ion at or beside its site, so that form and level are for an ion that has had no time to diffuse away. Parting into a neutral vacancy and a distant ion is often lower, and is estimated apart, where both were calculated. That adds the vacancy's formation energy to that of the added ion that is its cell's lowest in r²SCAN, with no interaction or barrier. Charge 0 wasn't searched, since all three traps of one electron that we tested gave it to the band in a larger cell. A formation energy has the Fermi level at the same method's conduction edge, counts Cl from ½Cl₂ and O from ½O₂ at rest, and has Kumagai and Oba's correction for a charge's images. A level (q/q′) is the Fermi level at which those charges' lowest forms tie. Unless they say otherwise, levels are counted from the same method's conduction edge in the perfect cell, with its atoms at rest, so a positive one is in the band. The valence edge is that cell's highest filled level, and a level under it means that the holes would rather be in the band. Two charges' forms may lie at different places, and what is calculated from both then includes the energy of that move. The edges are from a 2×2×2 mesh through Γ. Electrons that spread over more than a quarter of the atoms are the band's, and give no value. Atoms' charges and spins, lengths and harmonic wavenumbers are r²SCAN's, the last with all but the defect's own atoms held. A free energy adds the ideal gases, those atoms' modes and an O₂'s spin states, less the chosen O's three modes for each O of the film that those atoms include or replace, and no other change in the film's vibrations or edges. To see whether the glass itself had relaxed, each of r²SCAN's forms was undone and relaxed, which can miss a gain. A form one hop away wasn't, and may include one. It's the end of a hop that was recorded, and others may end lower. In, Ga and Zn count as bonded to O, F or N within 2.65, 2.35 and 2.5 Å, and to Cl within 0.35 more. Two anions are bonded within 2.1 Å, or 2.3 with Cl. A metal's count of O leaves out an added O₂. Its bond to O is broken or made if it passes that length by 0.15 Å on both sides. Coordinates are in Å from the middle of the defect's anions, or from the O that has most of a lone hole, as are a form's distances to the chosen site and to other forms. The film's change leaves out any atom that is added or taken out, with its bonds.", "film's_making": "The film is modelled by 8 cubic, periodic and stoichiometric cells of 154 atoms, with no surface and no hydrogen of their own. A learned potential cooled each from a melt, at 10 K/ps from 1,900 to 700 K, at no pressure. r²SCAN relaxed the cells to zero pressure, though a cube keeps a shear stress of about 1 GPa, and aged them: it put a vacancy (neutral, and +2) or a proton at each O, or a hydride beside each metal atom, relaxed, undid that and relaxed again, and kept any form that was over 0.04 eV lower with no O–O or metal–metal bond. A wider search can still find lower ones. A sputtered or ALD film isn't made so, and its structure may differ.", "known_errors": "At 30 sites of ten such defects in three compositions, r²SCAN's search was repeated with up to twice the starts and other random shakes. Of their 55 forms, 51 kept their energy within 0.05 eV. The other four differed by 0.3 to 0.5 eV (20 to 35% of r²SCAN's mean gap), two each way, so a search can miss a lower form. The two that fell were among the five traps beside F or Cl, so the level (+1/−1) may well be too high, there by 0.15 eV. In cells four times as large, relaxed again in r²SCAN at the lower cutoff and with no new search, 55 formation energies moved by 0.13 eV, and 39 levels by 0.12 (root mean squares; both about 9% of that gap). Those of charged added O, of two holes and of two trapped electrons moved by up to 0.5. At the same structures, 16 r²SCAN levels differed in VASP by 0.04 eV, and 47 formation energies by 0.08 (root mean squares; 3 and 6% of that gap). At 15 sites this defect's formation energy at +1 was higher there, by 0.13 eV (9%) on average, for a reason that we haven't traced. From each method's conduction edge, 27 two-electron levels of added O, and of N, F or Cl in an O's place, lay on average 0.60 eV higher in r²SCAN than in the RPA with G₀W₀'s edge, and 0.42 higher in HSE06 (20 and 14% of G₀W₀'s gap). DD-PBE0's and HISS's differed from the RPA's by 2 and 4% of it (root mean squares).", "lab_check": "No energy or level of this defect in an amorphous film was compared with a measurement, so those and their trends with composition are unchecked. In crystals, the enthalpies of making ZnCl₂, GaCl₃ and InCl₃ from their metals' oxides and Cl₂, with O₂ given off, were compared with measured ones, at 298 K and with r²SCAN's harmonic modes. HSE06's were 0.06 eV off for each Cl (a root mean square; 25% of these small enthalpies), within our bar of 0.2 eV, r²SCAN's 28%, DD-PBE0's 24% and HISS's 9%. HSE06's changes between metals were off by 12% of the measured changes, within our bar of 50%. None has dispersion, which would lower these open crystals, so errors may cancel there. HSE06's gap of amorphous InGaZnO₄ is 21% under measured ones, and DD-PBE0's and HISS's are 8 to 9% over.", "cell": {"atoms": "In7 Ga21 Zn42 O84", "side_Å": 12.36, "film's_density_g/cm³": 5.44}, "site": "cell 5, site 106 (GaZn3), an O that was chosen at random, apart from its cell's others", "that_O_in_the_perfect_film": {"its_metals_(and_how_many_O_each_has)": "Ga at 1.83 Å (4 O), Zn at 1.94 Å (4 O), Zn at 1.94 Å (4 O), Zn at 2.40 Å (5 O)", "Bader_charge_e": -1.3, "electron's_potential_energy_over_the_mean_at_O_eV": -0.02, "atoms_within_3.5_Å_of_it_xyz": "O 0.00 0.00 0.00; Ga -1.33 0.82 -0.96; Zn 0.42 0.55 1.81; Zn -0.03 -1.94 -0.06; Zn 1.37 1.81 -0.80; O 2.16 1.28 1.05; O -0.17 1.73 -2.18; O 0.04 -2.19 1.86; O -2.25 1.87 0.24; O -2.51 -0.28 -1.82; O -1.23 -2.58 -1.55; O 2.93 -0.83 -1.33; O -0.12 2.29 2.63"}, "cell's_gap_eV": {"r²SCAN": 1.35, "HSE06": 2.53, "DD-PBE0": 3.6, "HISS": 3.42, "HSE06, relaxed": 2.58}, "calculated_static_permittivity_in_the_correction": 11.7, "charges": [{"charge": "+1", "starting_structures": "24", "it_is": "a chloride ion", "its_anions": [{"atom": "Cl", "its_metals_(and_how_many_O_each_has)": "Zn at 2.32 Å (3 O), Ga at 2.34 Å (4 O), Zn at 2.35 Å (3 O), Zn at 2.61 Å (4 O)", "Bader_charge_e": -0.63}], "from_the_chosen_site_Å": 0.23, "film's_change": {"furthest_move": "Zn by 0.57 Å", "move_over_0.5_Å": "1 Zn", "bonds_made": "1 Ga–O"}, "atoms_within_3.5_Å_xyz": "Cl 0.00 0.00 0.00; Zn -0.38 -2.27 0.24; Ga -1.65 1.27 -1.07; Zn 0.53 0.76 2.16; Zn 1.33 2.15 -0.68; O 2.10 1.49 1.21; O -0.21 2.00 -2.08; O -0.02 -2.06 2.08; O -2.37 1.98 0.47; O 2.87 -0.69 -1.14; O -2.65 -0.13 -1.73; O -1.39 -2.55 -1.42; O 1.07 -3.25 -0.74", "its_own_atoms'_wavenumbers_cm⁻¹": [293, 256, 142], "formation_energy_eV": {"r²SCAN": 2.02, "HSE06": 2.4, "DD-PBE0": 2.82, "HISS": 2.84, "HSE06, relaxed": 2.42}, "of_which_the_images'_correction_in_r²SCAN_eV": 0.12, "to_add_for_a_free_energy_eV": {"against": "1 bar of Cl₂ and 0.2 bar of O₂", "100 °C": -0.04, "250 °C": -0.06}}, {"charge": "−1", "starting_structures": "55, of which 27 shared their charge with a band, or had no bond to hold it", "it_is": "a chloride ion, with two electrons trapped near it", "its_anions": [{"atom": "Cl", "its_metals_(and_how_many_O_each_has)": "Zn at 2.30 Å (3 O), Zn at 2.38 Å (4 O)", "Bader_charge_e": -0.66}], "trapped_electrons": {"of_the_highest_filled_level": "Ga with 2 O has 23% (and gains 0.85 e), Zn with 3 O has 15% (and gains 0.34 e)", "closest_of_those_metals": "Ga–Zn at 2.42 Å, against 3.29 in the perfect film"}, "from_the_chosen_site_Å": 1.59, "film's_change": {"furthest_move": "Ga by 1.34 Å", "move_over_0.5_Å": "2 Ga, 3 O and 1 Zn", "bonds_broken": "2 Ga–O", "bonds_made": "1 Ga–O and 1 Zn–O"}, "atoms_within_3.5_Å_xyz": "Cl 0.00 0.00 0.00; Zn -0.67 -1.81 1.25; Zn 0.59 2.24 0.55; O -0.26 2.54 -1.33; O 2.83 -0.55 -0.01; Ga -2.30 0.69 1.71; Zn -0.61 1.12 -2.68; O -0.65 -0.80 -2.83; Ga 2.11 -2.19 -0.43; O -1.95 -2.38 -0.23; O 0.66 -2.99 0.39; O 1.34 1.53 2.38; O -3.21 0.04 0.21; O 1.65 1.09 -2.54; Zn -0.39 0.93 3.16; Ga -1.48 -2.18 -2.05; In 2.82 0.09 2.02", "its_own_atoms'_wavenumbers_cm⁻¹": [277, 200, 160], "trapped_electrons'_Kohn–Sham_level_from_the_conduction_edge_eV": {"r²SCAN": -0.62, "HSE06": -1.36, "DD-PBE0": -2.33, "HISS": -2.0}, "formation_energy_eV": {"r²SCAN": 3.74, "HSE06": 3.75, "DD-PBE0": 3.35, "HISS": 3.71}, "of_which_the_images'_correction_in_r²SCAN_eV": 0.11, "to_add_for_a_free_energy_eV": {"against": "1 bar of Cl₂ and 0.2 bar of O₂"}}], "between_the_charges'_forms_in_r²SCAN_Å": {"+1 and −1": 1.4}, "levels_from_the_conduction_edge_eV": {"(+1/−1)": {"r²SCAN": 0.86, "HSE06": 0.68, "DD-PBE0": 0.26, "HISS": 0.44}}, "stablest_of_these_charges_at_the_conduction_edge,_before_any_hop": {"r²SCAN": "+1", "HSE06": "+1", "DD-PBE0": "+1", "HISS": "+1"}, "those_methods_agree_on_it": true, "formation_energy_of_this_site's_bare_vacancy,_before_any_settling_elsewhere,_by_charge_eV": {"+2": {"r²SCAN": 3.72, "HSE06": 4.01, "DD-PBE0": 4.95, "HISS": 5.0, "HSE06, relaxed": 4.05}, "0": {"r²SCAN": 3.63, "HSE06": 3.46, "DD-PBE0": 3.55, "HISS": 3.87, "HSE06, relaxed": 3.46}}, "energy_of_filling_it_from_½Cl₂,_with_electrons_at_the_conduction_edge_eV": {"from charge 0 to +1": {"r²SCAN": -1.62, "HSE06": -1.07, "DD-PBE0": -0.73, "HISS": -1.03, "HSE06, relaxed": -1.04}, "from charge +2 to +1": {"r²SCAN": -1.7, "HSE06": -1.62, "DD-PBE0": -2.14, "HISS": -2.16, "HSE06, relaxed": -1.63}}, "if_it_parts_into_that_vacancy_and_a_distant_ion": {"added_ions_compared_in_this_cell": 1, "formation_energy_of_the_lowest_at_−1_eV": {"r²SCAN": -0.9, "HSE06": -0.81, "DD-PBE0": -1.37, "HISS": -1.54, "HSE06, relaxed": -0.83}, "its_sum_with_the_neutral_vacancy's_eV": {"r²SCAN": 2.73, "HSE06": 2.66, "DD-PBE0": 2.18, "HISS": 2.33, "HSE06, relaxed": 2.63}, "that_sum_over_the_searched_form_at_−1_eV": {"r²SCAN": -1.01, "HSE06": -1.09, "DD-PBE0": -1.16, "HISS": -1.39}, "level_(+1/−1)_with_that_sum,_from_the_conduction_edge_eV": {"r²SCAN": 0.36, "HSE06": 0.13, "DD-PBE0": -0.32, "HISS": -0.26, "HSE06, relaxed": 0.11}}, "notes": ["At charge −1, relaxing in HSE06 led to another structure, with a move of 0.5 Å, so that has no value.", "At charge −1, the film doesn't go back once the defect is undone, but in r²SCAN stays 0.61 eV over where it began.", "In r²SCAN, HSE06, DD-PBE0 and HISS it's a shallow donor here, unless the ion can leave its site behind, and this form at −1 is at most metastable."], "note_on_the_runs": "A run of rough relaxations has up to four, with the time of all and the steps of the longest.", "run_times": ["rough r²SCAN relaxations of a search, in our DFT code, 34 runs (154 atoms): 68 to 1,235 s each on 4 vCPUs (AMD EPYC, Intel Xeon).", "relaxations with a learned potential, and not DFT (154 atoms): 6 s on one shared H100.", "r²SCAN relaxation and single point, in our DFT code, 3 runs (154 atoms): 144 to 473 s each on 8 vCPUs (AMD EPYC, Intel Xeon).", "single points in HSE06, DD-PBE0, HISS, with the search for lower states, in our DFT code, 2 runs (154 atoms): 50 to 66 s each on one H100.", "HSE06 relaxation and single point, in our DFT code (154 atoms): 29 s on one H100.", "r²SCAN force constants by finite differences, in our DFT code, 3 runs (154 atoms): 165 to 259 s each on 8 vCPUs (AMD EPYC).", "HSE06 relaxation and single point, in our DFT code (154 atoms): 608 s on 16 vCPUs (AMD EPYC).", "the molecule Cl₂ in each method, with its modes, in our DFT code (2 atoms): 319 s on 8 vCPUs (Intel Xeon).", "the molecule O₂ in each method, in our DFT code (2 atoms): 270 s on 8 vCPUs (AMD EPYC).", "r²SCAN relaxation and single point, in our DFT code (154 atoms): 11 s on one H200.", "single points in HSE06, DD-PBE0, HISS, with the search for lower states, in our DFT code (154 atoms): 50 s on one H200.", "HSE06 relaxation and single point, in our DFT code (154 atoms): 19 s on one H200.", "single points in r²SCAN, HSE06, DD-PBE0, HISS, with the search for lower states, in our DFT code (154 atoms): 94 s on one H200.", "single points in HSE06, with the search for lower states, in our DFT code (154 atoms): 34 s on one H200."]}